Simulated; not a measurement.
{"formula": "LaMgAgSn2", "space_group": "I-4m2", "property": "electric field gradients and quadrupole couplings", "method": {"name": "r²SCAN", "program": "dft", "known_error": "In our tests on 74 crystals, 83 quadrupole couplings of various elements lay typically 10% from the measured ones, and within 25% four times in five, though small ones can be far off."}, "notes": ["The gradients are for atoms at rest. Vzz is the tensor's principal value of largest size. A coupling is the size of eQVzz/h, for the isotope's tabulated quadrupole moment Q (Stone, IAEA, INDC(NDS)-0833, 2021).", "Spin–orbit coupling is left out, which can move the gradients at and beside Sn. In our tests it moved some heavy elements' by next to nothing, and Bi's in Bi₂Se₃ by over half."], "caution": "Some of these results are doubtful; see the notes after them.", "structure": {"cell": {"a": 4.544, "c": 12.374}, "sites": [["La", "2a", 0, 0, 0], ["Mg", "2c", 0, 0.5, 0.25], ["Ag", "2d", 0, 0.5, 0.75], ["Sn", "4e", 0, 0, 0.3863]], "relaxed_in": "r²SCAN", "starting_structure": "a calculated one from the Alexandria database"}, "values": {"sites": {"La": {"Vzz_1e21_V_per_m2": 4.79, "asymmetry": 0.0, "Vzz_axis": "along c", "isotope": "139La", "quadrupole_coupling_size_MHz": 23.9, "highest_NQR_line_MHz": 5.11}, "Mg": {"Vzz_1e21_V_per_m2": -0.67, "asymmetry": 0.0, "isotope": "25Mg", "quadrupole_coupling_size_MHz": 3.22, "highest_NQR_line_MHz": 0.966}, "Ag": {"Vzz_1e21_V_per_m2": -2.21, "asymmetry": 0.0}, "Sn": {"Vzz_1e21_V_per_m2": 14.6, "asymmetry": 0.57}}}, "ground_state": {"method": "r²SCAN", "program": "dft", "energy_above_hull_meV_per_atom": 41, "magnetic_order": "none"}, "notes_on_the_results": {"notes": ["At Mg, Ag and Sn, a coarser mesh of k-points may change the gradient by up to a quarter, or by 0.04 × 10²¹ V/m² where it is small."]}, "run_times": {"this_property": ["r²SCAN single point with electric field gradients, 2 runs (5 atoms): 27 s (1,600 k-points) and 40 s (3,087 k-points) on 4 vCPUs (AMD EPYC)."]}}